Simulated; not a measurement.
{"fragment": "SiH3SiH2", "formula": "Si2H5", "covered_by": "Cl*, 10 in the cell, or 8.9 a nm²", "face": "Mo(110)", "about": "Part of a network of reactions for the thermal atomic layer deposition of Mo on itself. The slab was cut from the crystal at rev-vdW-DF2's lattice (a = 3.149 Å), and is 6.7 Å thick, with its lowest 50% of atoms held. In rev-vdW-DF2's tests of this slab with Cl, CO and an adatom, a finer k-mesh than the energies' moved an energy of adsorption by up to 0.03 eV (1.5%), a wider cell (where the site was the same) by 0.02 eV (0.8%), and more held layers by 0.02 eV (0.9%), where the percentages are of those energies' mean size. ", "method": "Plane-wave PAW DFT in our DFT code. rev-vdW-DF2 made the structures and vibrations, from starts that learned potentials proposed, and r²SCAN+rVV10, optB88-vdW and RPBE are single points on those structures. optB88-vdW is close kin to rev-vdW-DF2, so their agreement shows little. RPBE has no dispersion, so it binds large fragments too weakly, to the slab and to each other. A star marks what is adsorbed. Energies are electronic, with no zero-point energy unless they say so. PET-MAD ran with D3 dispersion. The slab is Mo64, with its lowest 32 atoms held, in a cell of 1.12 nm² by 25 Å, with a dipole correction. Its k-mesh is 2×2 shifted for structures and 3×3 for energies, which are extrapolated from a Gaussian smearing of 0.2 eV. Each energy had a search for lower electronic states. rev-vdW-DF2's also tested for a magnet, and the other methods have spin only where it found one. In a bond or a structure the slab's atoms are marked (s) and the layer's (l), and z is from the slab's highest atom under the layer alone. Atoms count as bonded within 1.22 times the sum of their covalent radii plus 0.1 Å, and hollows of different stacking aren't told apart. Wavenumbers are with the slab held still, so by the reduced mass the stretch of a bond to one of its atoms is too low, by up to about half where that atom is much the lighter. The layer is held still too, so the stretch of a heavy atom's bond to one of its light atoms can be several times too low. The layer's copies are spectators, and whatever the equation names is added to them. Every structure has that same count, which stay whole on the slab but are arranged anew, and its energy is taken against the layer alone, as its own search arranged it, which needn't be the lowest way. What is added can squeeze the spectators into the rest of a small cell, which can cost more than on a wide face at this coverage. Only a metal atom that is added, bare or in a complex, may bond to spectators, and not if one of its ligands is their like. Any other bond to one counts as another species, and so as another step. Whether such a layer would form, or last at a process's temperature, isn't tested here.", "the_layer_alone_in_rev-vdW-DF2": {"copies_by_their_bonds": {"Cl to 3 Mo": 10}}, "known_errors": ["Against 9 binding energies of H, O and small molecules on Ru, Rh and Ir, derived from measurements, the mean absolute error was 0.33 eV (29% of the mean size) in rev-vdW-DF2, 0.49 (43%) in r²SCAN+rVV10, 0.33 (29%) in optB88-vdW and 0.29 (25%) in RPBE. In rev-vdW-DF2, all of them were too strong. RPBE's error is mostly that of NH₃ and two alkanes, which it binds too weakly or not at all. In rev-vdW-DF2, 7 differences between them of over 0.2 eV (0.61 on average) were 25% off, and 100% had the right sign. So rev-vdW-DF2 missed our pass mark (0.2 eV and 25%, with differences under 50% off and 85% right in sign). Trends between faces are barely tested. No measured case had a halogen, a precursor or a large ligand, or was on Mo or a compound.", "That check is of clean faces. Among spectators only two values were checked, water's binding among O on Ru and CO's barrier to burning among O on Rh (with 0.44 of a layer, against the measured 0.5), and the mean absolute error was 0.18 eV (20% of the mean size) in rev-vdW-DF2, 0.33 (37%) in r²SCAN+rVV10, 0.18 (21%) in optB88-vdW and 0.27 (30%) in RPBE. These are too few for a pass.", "A lower arrangement may exist. A fragment that is no step's reactant has seldom had such a start.", "Of 161 random states and tops on covered faces, a search twice as long from another seed found one lower by over 0.1 eV for 29 (18%), by 1.12 eV at most, and only a higher one for 25. It found one for 1 of the 2 that had none.", "In 14 random cases with no spin in the narrower cells, VASP's r²SCAN+rVV10 gave the saddles' heights over their two ends within 0.008 eV of this program's on average (1.0% of their mean size), and 0.04 eV at worst."], "search": "The learned potential PET-MAD relaxed 56 starts, and then 32 changes to the lowest. Some were set aside, as it broke up (17 starts); a spectator rose out of contact with the slab (7 starts); it bonded to a spectator (7 starts). Another learned potential relaxed the lowest again. DFT relaxed 5 of the proposed structures.", "reaction": "2 SiH4(g) → SiH3SiH2* + 1.5 H2(g)", "its_energy_eV": {"covered": {"rev-vdW-DF2": -0.03, "r²SCAN+rVV10": 0.09, "optB88-vdW": 0.07, "RPBE": 1.07, "range": "1.10 eV, 349% of their mean size (0.12 eV without RPBE)", "signs": "too near zero to tell"}, "clean": {"rev-vdW-DF2": -2.25, "r²SCAN+rVV10": -2.47, "optB88-vdW": -2.1, "RPBE": -1.59}}, "rise_from_the_clean_face_eV": {"rev-vdW-DF2": 2.22, "r²SCAN+rVV10": 2.56, "optB88-vdW": 2.16, "RPBE": 2.67, "range": "0.51 eV, 21% of their mean size (0.40 eV without RPBE)", "signs": "agree"}, "in_rev-vdW-DF2": {"bonded": "Si to 3 Mo; H to 1 Mo (×2)", "bonded_on_the_clean_face": "Si to 3 Mo; H to 1 Mo (×2)", "bonds_to_the_slab_Å": {"Si1–Mo(s)": [2.52, 2.54, 2.73], "H2–Mo(s)": [1.89], "H3–Mo(s)": [1.86]}, "own_bonds_Å": {"Si1–H2": 1.57, "Si1–H3": 1.66, "Si1–Si4": 2.35, "Si4–H5": 1.49, "Si4–H6": 1.49, "Si4–H7": 1.49}, "bader_charge_e": -0.11, "bader_charges_e": {"Si1": 0.71, "H2": -0.57, "H3": -0.53, "Si4": 2.18, "H5": -0.63, "H6": -0.63, "H7": -0.64}, "work_function_eV": {"the_layer_alone": 4.63, "with_it": 4.98}, "wavenumbers_cm-1": "72 74 170 177 204 234 469 480 505 510 646 828 901 907 1206 1254 1429 1755 2156 2172 2182", "to_the_nearest_spectators_Å": ["H2–Cl(l) 2.38", "H2–Cl(l) 2.69", "H3–Cl(l) 2.93"], "structure_Å": "Si1 0.00 0.00 1.73; H2 -0.55 -1.47 1.65; H3 -1.50 0.69 1.54; Si4 0.21 0.21 4.06; H5 0.02 -1.15 4.65; H6 1.56 0.74 4.40; H7 -0.86 1.13 4.54; Mo(s) -0.36 -1.93 -0.17; Mo(s) -1.35 0.66 -0.32; Mo(s) 1.45 0.63 -0.23; Cl(l) -0.75 -3.85 1.65; Cl(l) -3.13 -2.04 2.20; Cl(l) -3.85 2.42 1.69"}, "doubts": ["Some of these results are doubtful; see the notes after them."], "notes_on_the_results": {"doubts": ["In rev-vdW-DF2 1 of 5 starts of SiH3SiH2* didn't stay as they were. The lowest of those became SiH3SiH* + H*, 0.11 eV below the given state, which may be short-lived."]}, "run_times": ["a search for a fragment's layers with the learned potential PET-MAD (80 atoms): 1,005 s on 16 vCPUs (AMD EPYC).", "anneals by molecular dynamics, and relaxations with a learned potential, and not DFT (74 atoms): 76 s on one shared H100.", "relaxations with a learned potential, and not DFT, 2 runs (74 to 81 atoms): 2 to 3 s each on one shared H100.", "rev-vdW-DF2 relaxation of a slab in our DFT code, 10 runs (74 to 81 atoms): 46 to 239 s each on 16 vCPUs (AMD EPYC).", "rev-vdW-DF2 single point on a slab in our DFT code, with a search for lower electronic states, 4 runs (74 to 81 atoms): 24 to 526 s each on 16 vCPUs (AMD EPYC).", "a search for a fragment's poses with the learned potential PET-MAD (71 atoms): 104 s on 16 vCPUs (AMD EPYC).", "a search for a fragment's poses among spectators with the learned potential PET-MAD (81 atoms): 219 s on 16 vCPUs (AMD EPYC).", "r²SCAN+rVV10 single point on a slab in our DFT code, with a search for lower electronic states, 2 runs (74 to 81 atoms): 152 to 159 s each on 16 vCPUs (AMD EPYC).", "optB88-vdW single point on a slab in our DFT code, with a search for lower electronic states, 2 runs (74 to 81 atoms): 42 to 56 s each on 16 vCPUs (AMD EPYC).", "RPBE single point on a slab in our DFT code, with a search for lower electronic states, 2 runs (74 to 81 atoms): 41 to 63 s each on 16 vCPUs (AMD EPYC).", "rev-vdW-DF2 force constants of an adsorbate by finite differences in our DFT code, 2 runs (81 atoms): 216 to 368 s each on 16 vCPUs (AMD EPYC)."]}